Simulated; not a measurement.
{"formula": "BaPtIn", "space_group": "C2/m", "property": "plasma frequency and Fermi velocity", "method": {"name": "r²SCAN", "program": "The DFT code and BoltzTraP2 26.3.1", "known_error": "In our tests on 28 metals, its plasma frequencies missed the measured ones by 13% in the median and were mostly too high, most of all in the magnets Fe and FeSn, at 1.7 and 2.6 times the measured."}, "notes": ["BoltzTraP2 interpolated the bands from 2482 irreducible k-points. The sums over the Fermi surface are at 300 K, without spin–orbit coupling. The plasma frequency is Drude's, unscreened. All electrons are taken to have one mean free path λ, which isn't calculated. Correlations that make electrons heavier are left out."], "caution": "The crystal's structure or ground state is in some doubt; see the notes after the results.", "structure": {"cell": {"a": 12.663, "b": 4.665, "c": 6.014, "beta": 98.89}, "sites": [["Ba", "4i", 0.1232, 0, 0.3245], ["Pt", "4i", 0.2068, 0, 0.8715], ["In", "4i", 0.4016, 0, 0.1718]], "relaxed_in": "r²SCAN", "starting_structure": "a calculated one from the Alexandria database"}, "values": {"plasma_frequency_eV": 3.3, "rms_fermi_velocity_1e5_m_per_s": 4.34, "resistivity_times_mean_free_path_1e-16_ohm_m2": 22.3, "lowest_plasma_frequency_eV": 1.91, "highest_plasma_frequency_eV": 4.51, "resistivity_times_mean_free_path_along_best_axis_1e-16_ohm_m2": 13.2, "resistivity_times_mean_free_path_along_worst_axis_1e-16_ohm_m2": 55.6}, "ground_state": {"method": "r²SCAN", "program": "dft", "energy_above_hull_meV_per_atom": 18, "magnetic_order": "none"}, "notes_on_the_results": {"notes": ["The plasma frequency is 4.51 eV along b, 2.95 at 2° from the normal to the bc plane and 1.91 at 2° from c, with a root mean square of 3.30. On their own k-mesh, these sums have 0.65 states per eV and atom at the Fermi level.", "The resistivity times λ is 13.2 × 10⁻¹⁶ Ω m² along b, 24.7 at 5° from the normal to the bc plane and 55.6 at 5° from c, with a harmonic mean of 22.3.", "The remaining notes are on the crystal's structure and ground state.", "The crystal lies 18 meV per atom above another structure of this formula, one from Alexandria in space group P2_13."]}, "run_times": {"this_property": ["r²SCAN single point with band energies, 8 runs (6 atoms, 288 k-points): from 9 s (bands at 320 k-points) to 38 s (bands at 1,241 k-points) on 16 vCPUs, summing to 2.6 min.", "BoltzTraP2, band interpolation and Boltzmann transport, 4 runs (6 atoms, 4 bands): from 3 s (137 irreducible k-points) to 36 s (2,482 irreducible k-points) on 4 vCPUs (AMD EPYC), summing to 52 s.", "Together these used 45 vCPU-minutes."]}}